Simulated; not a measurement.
{"formula": "Sc2PtAg", "space_group": "P4/mmm", "property": "electric field gradients and quadrupole couplings", "method": {"name": "r²SCAN", "program": "dft", "known_error": "These runs use's own PAW data, which differ from the ground state's."}, "notes": ["The gradients are for atoms at rest. Vzz is the tensor's principal value of largest size. A coupling is the size of eQVzz/h, for the isotope's tabulated quadrupole moment Q (Stone, IAEA, INDC(NDS)-0833, 2021).", "Spin–orbit coupling is left out, which can move the gradients at and beside Pt. In our tests it moved some heavy elements' by next to nothing, and Bi's in Bi₂Se₃ by over half.", "We haven't compared a gradient at Pt with measurement, so the known error doesn't cover it."], "caution": "Some of these results are doubtful; see the notes after them.", "values": {"sites": {"Sc": {"Vzz_1e21_V_per_m2": 1.36, "asymmetry": 0.73, "isotope": "45Sc", "quadrupole_coupling_size_MHz": 7.23, "highest_NQR_line_MHz": 1.46}, "Pt": {"Vzz_1e21_V_per_m2": 6.25, "asymmetry": 0.0, "Vzz_axis": "along c"}, "Ag": {"Vzz_1e21_V_per_m2": -1.89, "asymmetry": 0.0}}}, "structure": {"cell": {"a": 4.708, "c": 3.356}, "sites": [["Sc", "2e", 0, 0.5, 0.5], ["Pt", "1a", 0, 0, 0], ["Ag", "1c", 0.5, 0.5, 0]], "relaxed_in": "r²SCAN", "starting_structure": "a calculated one from the Alexandria database"}, "ground_state": {"method": "r²SCAN", "program": "dft", "energy_above_hull_meV_per_atom": 37, "magnetic_order": "none"}, "notes_on_the_results": {"notes": ["At Pt, a coarser mesh of k-points changes the gradient by 6%.", "By Löwdin's projections in the DFT code, Pt's d orbitals hold 9.05 electrons, and dxy + dx²−y² − (dxz + dyz)/2 − dz² is −0.01, with z along the axis of Vzz. These counts move charge from anions to cations, so they compare only between sites with like neighbours, and to about 0.03 electron. A positive imbalance makes Vzz more positive, but uneven p orbitals, which aren't counted, often outweigh it.", "The gradient at Pt is what is left of large parts that cancel.", "At Sc and Ag, a coarser mesh of k-points may change the gradient by up to a quarter, or by 0.04 × 10²¹ V/m² where it is small.", "The remaining notes are on the crystal's structure and ground state.", "Another structure of this formula, one from the Materials Project in space group Fm-3m, lies 21 meV per atom below the crystal."]}, "run_times": {"this_property": ["r²SCAN single point with electric field gradients (4 atoms, 13,294 k-points): 68 s on 4 vCPUs (Intel Xeon).", "r²SCAN single point with electric field gradients on a coarser k-mesh as a check (4 atoms, 5,400 k-points): 66 s on 4 vCPUs (Intel Xeon).", "r²SCAN single point (4 atoms, 2,744 k-points): 40 s on 4 vCPUs (Intel Xeon).", "Together these used 12 vCPU-minutes."]}}